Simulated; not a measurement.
{"formula": "CuAgAl", "space_group": "C2/m", "property": "relaxed structure and formation energy", "method": {"name": "r²SCAN", "program": "dft", "known_error": "On alloys and other crystals with few anions or none in our tests, it missed measured formation enthalpies by 0.05 eV per atom and volumes by 1.5% on average. Its competing phases and elements may have used any of our builds. Put on one zero, their energies agreed within 0.13 meV per atom in nine of ten, but about one magnetic run in fifty ended in another state."}, "notes": ["A learned potential took the relaxation's first steps, and DFT finished it. No distortion of lower symmetry was looked for, except any that an order of spins or orbitals brings, so the crystal may be unstable against one.", "The hull is built from a list of measured and predicted phases of these elements, in the same method. Most of those were relaxed by a learned potential and then loosely by DFT, which in a few left the potential's cell as it was.", "In our tests the cohesive energies of 22 transition metals missed by 0.4 eV per atom on average, and a compound carries its elements' errors in proportion.", "The states at the Fermi level are averaged over about 0.1 eV.", "The formation energy is relative to fcc Cu, fcc Ag and fcc Al.", "Our list of phases has no other structure of this formula, so none was compared."], "structure": {"cell": {"a": 10.002, "b": 3.065, "c": 5.972, "beta": 108.42}, "sites": [["Cu", "4i", 0.0087, 0, 0.2862], ["Ag", "4i", 0.3475, 0, 0.9227], ["Al", "4i", 0.34, 0, 0.4043]], "relaxed_in": "r²SCAN", "before_relaxation": {"source": "a calculated one from the Alexandria database", "space_group": "C2/m", "cell": {"a": 10.558, "b": 2.997, "c": 5.99, "beta": 108}, "sites": [["Cu", "4i", 0.0039, 0, 0.2838], ["Ag", "4i", 0.3466, 0, 0.9166], ["Al", "4i", 0.341, 0, 0.4079]]}}, "values": {"formation_energy_eV_per_atom": -0.079, "energy_above_hull_meV_per_atom": 84, "cohesive_energy_eV_per_atom": 3.53, "band_gap_eV": 0.0, "states_at_fermi_level_per_eV_per_atom": 0.24, "unenhanced_sommerfeld_coefficient_mJ_per_K2_per_mol_of_atoms": 0.56, "density_g_per_cm3": 7.59, "volume_Å3_per_atom": 14.48, "magnetic_order": "none", "dimensions_of_bonding": 3, "is_polar": false, "nearest_neighbours_Å": {"Cu–Al": 2.51, "Cu–Ag": 2.67}, "neighbours": {"Cu": "4 Al (2 at 2.51 and 2 at 2.54 Å), 1 Cu at 2.61 Å and 4 Ag (2 at 2.67 and 2 at 2.73 Å)", "Ag": "4 Cu (2 at 2.67 and 2 at 2.73 Å), 4 Al (2 at 2.71, 1 at 2.90 and 1 at 3.07 Å) and 5 Ag (2 at 2.85, 1 at 2.90 and 2 at 3.07 Å)", "Al": "4 Cu (2 at 2.51 and 2 at 2.54 Å), 4 Ag (2 at 2.71, 1 at 2.90 and 1 at 3.07 Å) and 5 Al (2 at 2.86, 1 at 3.04 and 2 at 3.07 Å)"}, "lowest_mixture_of_other_formulas": [{"formula": "Ag4Al", "space_group": "P2_13", "share_of_atoms": 0.417, "formation_energy_eV_per_atom": -0.062, "structure_is_by_analogy": true}, {"formula": "CuAl", "space_group": "C2/m", "share_of_atoms": 0.367, "formation_energy_eV_per_atom": -0.238, "structure_is_from": "the Materials Project"}, {"formula": "Cu9Al4", "space_group": "P-43m", "share_of_atoms": 0.217, "formation_energy_eV_per_atom": -0.23, "structure_is_from": "the Materials Project"}], "energy_above_that_mixture_meV_per_atom": 84}, "notes_on_the_results": {"notes": ["No lower state came from starting with parallel spins."]}, "run_times": {"relaxation_and_ground_state": ["The learned potential PET-MAD, first guess at the structure, which DFT may not use (6 atoms): 17 s on 4 vCPUs (AMD EPYC).", "r²SCAN single point, 5 runs (6 atoms): from 11 s (432 k-points, light settings) to 26 s (1,125 k-points) on 4 vCPUs (Intel Xeon), summing to 86 s.", "r²SCAN relaxation, 2 runs (6 atoms): 11 s (1,125 k-points, 9 steps) and 12 s (525 k-points, 7 steps) on 16 vCPUs.", "r²SCAN single point with band energies (6 atoms, 525 k-points, bands at 652 k-points): 8 s on 16 vCPUs (Intel Xeon).", "Together these used 15 vCPU-minutes."]}}